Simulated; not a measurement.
{"formula": "CrPTe", "space_group": "P2_13", "property": "infrared spectrum", "method": {"name": "r²SCAN, from the harmonic vibrations at Γ and the Born charges, with those charges from Berry phases, and with the electronic permittivity in PBEsol+U (U = 2.8 eV on Cr)", "program": "dft", "known_error": "In our tests of r²SCAN on 200 measured infrared and Raman lines of 41 crystals, half of the frequencies were within 1.6% and nine in ten within 7%, soft ones worst, but no intensity was compared with a measurement; none of those tests was on a magnet."}, "notes": ["By symmetry, the optical modes are 3A + 3E, seen in Raman spectra alone; and 8T, seen in both Raman and infrared spectra.", "Only a few kinds of bond are examined in naming a mode's motion, so it may also stretch others.", "The lines are at their harmonic, transverse frequencies. Stability away from Γ wasn't calculated. Intensities are areas, averaged over directions and for a mole of the formula as it's written. A relative one has the largest as 100, and is null where symmetry forbids the line. Only the main shares of the kinetic energy are given.", "The values leave out spin–orbit coupling.", "The remaining notes are on the crystal's structure and ground state.", "r²SCAN can choose the wrong magnetic order, or give one to a crystal that really has none."], "caution": "Some of these results are doubtful; see the notes after them.", "structure": {"cell": {"a": 6.247}, "sites": [["Cr", "4a", 0.024, 0.024, 0.024], ["P", "4a", 0.6148, 0.6148, 0.6148], ["Te", "4a", 0.3833, 0.3833, 0.3833]], "relaxed_in": "r²SCAN", "starting_structure": "a guess, made by putting other elements into a known structure and scaling its cell"}, "values": {"infrared_active_lines": 8, "strongest_line_cm-1": 310, "its_intensity_km_per_mol": 57.1, "total_intensity_km_per_mol": 93.5, "highest_polar_longitudinal_frequency_cm-1": 333, "lines": [{"frequency_cm-1": 102, "symmetry": "T", "relative_intensity": 19, "raman_active": true, "kinetic_energy": "Te 77%"}, {"frequency_cm-1": 105, "symmetry": "A", "relative_intensity": null, "raman_active": true, "kinetic_energy": "Te 81%"}, {"frequency_cm-1": 105, "symmetry": "E", "relative_intensity": null, "raman_active": true, "kinetic_energy": "Te 78%, Cr 16%"}, {"frequency_cm-1": 133, "symmetry": "T", "relative_intensity": 9, "raman_active": true, "kinetic_energy": "Te 92%"}, {"frequency_cm-1": 183, "symmetry": "T", "relative_intensity": 0, "raman_active": true, "kinetic_energy": "Te 36%, Cr 33%, P 32%"}, {"frequency_cm-1": 196, "symmetry": "E", "relative_intensity": null, "raman_active": true, "kinetic_energy": "Cr 51%, P 28%, Te 22%"}, {"frequency_cm-1": 205, "symmetry": "T", "relative_intensity": 4, "raman_active": true, "kinetic_energy": "Cr 57%, P 24%, Te 19%"}, {"frequency_cm-1": 217, "symmetry": "A", "relative_intensity": null, "raman_active": true, "kinetic_energy": "Cr 89%"}, {"frequency_cm-1": 228, "symmetry": "T", "relative_intensity": 4, "raman_active": true, "kinetic_energy": "Cr 95%"}, {"frequency_cm-1": 290, "symmetry": "T", "relative_intensity": 26, "raman_active": true, "kinetic_energy": "P 70%, Cr 29%", "motion": "stretches Cr–P"}, {"frequency_cm-1": 301, "symmetry": "E", "relative_intensity": null, "raman_active": true, "kinetic_energy": "P 67%, Cr 33%", "motion": "stretches Cr–P"}, {"frequency_cm-1": 310, "symmetry": "T", "relative_intensity": 100, "raman_active": true, "kinetic_energy": "P 63%, Cr 35%", "motion": "stretches Cr–P"}, {"frequency_cm-1": 326, "symmetry": "A", "relative_intensity": null, "raman_active": true, "kinetic_energy": "P 89%", "motion": "stretches P–Te"}, {"frequency_cm-1": 333, "symmetry": "T", "relative_intensity": 0, "raman_active": true, "kinetic_energy": "P 84%", "motion": "stretches P–Te"}]}, "ground_state": {"method": "r²SCAN", "program": "dft", "energy_above_hull_meV_per_atom": 61, "magnetic_order": "ferromagnetic"}, "notes_on_the_results": {"notes": ["HSE06 gave no electronic permittivity. The response to a field didn't converge with the k-points of our usual mesh, and no finer one was run. So PBEsol stood in for HSE06, with a U of 2.8 eV on Cr. In our tests PBEsol+U's value was 8 to 34% above HSE06's in seven magnets, and 81% in one with a narrow gap, so it doesn't compare well with another crystal's in HSE06.", "The Born charges, as means over directions and each element's atoms, are 0.45 for Cr, −0.35 for P and −0.10 for Te. A line's dipole needn't follow from the mean Born charges, since their principal values run from −0.31 to 0.84 for Cr, from −0.79 to 0.54 for P and from −0.56 to 0.80 for Te. A flat surface's strongest phonon polariton, at which the permittivity is −1, lies at 311 cm⁻¹.", "The remaining notes are on the crystal's structure and ground state.", "Without a U, the gap in r²SCAN of a compound with moments on an open d shell can be several times too narrow."]}, "run_times": {"this_property": ["r²SCAN finite-difference Γ-point phonons with their ground state (12 atoms, 5×5×5 k-mesh, spin-polarised): 73 s on 16 vCPUs (AMD EPYC).", "r²SCAN single point with Berry-phase polarisation (12 atoms, 6×6×6 k-mesh, spin-polarised): 41 s on 4 vCPUs (Intel Xeon).", "r²SCAN single point with Berry-phase polarisation, 6 runs (12 atoms, 6×6×6 k-mesh, spin-polarised): 25 s to 2.0 min each on 16 vCPUs, summing to 5.2 min.", "HSE06 single point (12 atoms, 32 k-points, spin-polarised): 29 s on 16 vCPUs (AMD EPYC).", "HSE06 DFPT permittivity and Born charges with their ground state (12 atoms, 32 k-points, 144-point k-mesh for the field's response in a reduced basis, 2×2×2 k-mesh for the exact exchange in that response, spin-polarised): 51 min on 32 vCPUs (Intel Xeon).", "PBEsol+U single point, 7 runs (12 atoms, spin-polarised): from 10 s to 37 s (both of those: 54 k-points) on 4 vCPUs (Intel Xeon), summing to 3.2 min.", "PBEsol+U search for the lowest filling of the orbitals (12 atoms, 3×3×3 k-mesh, spin-polarised, light settings): 11 s on 4 vCPUs (Intel Xeon).", "PBEsol+U single point with band energies, 4 runs (12 atoms, 250 k-points, spin-polarised): from 25 s (bands at 14 k-points) to 44 s (bands at 38 k-points) on 4 vCPUs (Intel Xeon), summing to 2.2 min.", "PBEsol+U single point with band energies (12 atoms, 250 k-points, bands at 60 k-points, spin-polarised): 11 s on 16 vCPUs (AMD EPYC).", "PBEsol+U DFPT permittivity and Born charges with their ground state (12 atoms, 5×5×5 k-mesh, 7×7×7 k-mesh for the density and further k-points of its own for the field's response, spin-polarised): 64 s on 16 vCPUs (AMD EPYC).", "Together these used 30 vCPU-hours."]}}